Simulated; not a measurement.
{"formula": "Fe2NiSi", "space_group": "F-43m", "property": "optical response and colour of a metal", "method": {"name": "r²SCAN", "program": "dft", "known_error": "In our tests on 21 metals, its reflectance near 633 nm missed the measured one by 4 percentage points in the median, but by 19 to 28 in copper, TiN and AuAl₂, and in an earlier test by 38 in VN."}, "notes": ["The spectrum is that of independent particles, without local fields or spin–orbit coupling. The free electrons' damping isn't calculated, but taken as 0.1 eV. The transitions between bands are smeared by 0.1 eV, and their lifetimes, which would smooth peaks and dips, are left out.", "A reflectance is a flat surface's at normal incidence, and the colour is that of its mirror reflection in daylight. They and ε are means over polarisations. The film is free-standing and has that mean ε, and the sunlight is AM1.5G. The sphere is far smaller than the wavelength, and a value for a range is a mean over photon energy.", "These are the figures of the magnetic order that is given, and can change much with that order. The plasma energy and colour can be far off if the moments are false.", "The lowest plasmon is taken as the first energy at which ε₁ rises through zero with an ε₂ under 2, or under 5 if that zero is sharp. The strongest peak of energy loss can lie far higher. Over 8 eV ε₁ often grazes zero, so the plasmon can be many eV wide, and another zero could have counted. Its energy hasn't been tested against measurement.", "The remaining notes are on the crystal's structure and ground state.", "r²SCAN puts the magnetic metals Cr, Fe and Co too low in energy beside many of their compounds, so one that has been made can seem unstable, most of all where that element is among its competing phases.", "r²SCAN can give a metal moments that are too large, or that the real one lacks, and can choose the wrong order."], "values": {"unscreened_plasma_energy_of_free_electrons_eV": 6.24, "lowest_plasmon_eV": 18.64, "interband_onset_eV": null, "reflectance_percent": {"450 nm": 49, "550 nm": 51, "633 nm": 54, "650 nm": 54}, "permittivity_at_633_nm": {"ε1": -0.14, "ε2": 20}, "interband_ε2": {"0.5 eV": 11, "0.75 eV": 3.7, "1 eV": 14, "1.25 eV": 17, "1.5 eV": 21, "2 eV": 20, "3 eV": 13, "5 eV": 7.8}, "plasmonic_quality_−ε1/ε2_at_633_nm": 0.01, "colour_CIELAB": {"L*": 77, "a*": 2, "b*": 4, "C*": 4}, "sunlight_absorbed_by_an_opaque_piece_percent": 42, "daylight_through_a_10_nm_film_percent": 26, "absorption_of_a_small_sphere_in_water_um2_per_um3": {"400 to 700 nm": 16, "700 to 1350 nm": 7.0}, "mean_interband_ε2_from_800_to_2500_nm": 13}, "structure": {"cell": {"a": 5.624}, "sites": [["Fe", "4a", 0, 0, 0], ["Fe", "4c", 0.25, 0.25, 0.25], ["Ni", "4b", 0.5, 0.5, 0.5], ["Si", "4d", 0.75, 0.75, 0.75]], "relaxed_in": "r²SCAN", "starting_structure": "a calculated one from the Materials Cloud three-dimensional crystals database, as copied in the data set Massive Atomic Diversity"}, "ground_state": {"method": "r²SCAN", "program": "dft", "energy_above_hull_meV_per_atom": 13, "magnetic_order": "ferromagnetic"}, "notes_on_the_results": {"notes": ["The DFT code found the electrons' ground state again for the spectrum, with its own PAW datasets, at the structure that an earlier build had relaxed. The spectrum's ε₁ includes, at each photon energy, the part from the empty bands above those that are summed, and from the atoms' cores where their datasets allow that.", "The mean ε₁ first rises through zero at 1.26 eV, but with an ε₂ of 20 that is too damped to count as a plasmon. The lowest zero that is sharp, or has little loss, is the plasmon at 18.64 eV.", "Up to 8 eV, the mean ε₂ of the transitions between bands has a local peak of 23 at 1.4 eV. It is already over 1 at 0.3 eV, the lowest energy that is looked at, so no onset is given. A clear window, in which it stays under 1 just above the plasmon, is looked for only where the plasmon lies under 5 eV.", "The absorption of a small sphere of it in water has no strong, clear peak between 0.5 and 5 eV, but rises to 52 μm² per μm³ by 5 eV. The sphere's plasmon needs ε₁ near −3.5 and a small ε₂.", "ε₁ only grazes zero at the plasmon of 18.64 eV, so a small change in ε₁ would remove that crossing. At energies just above the plasmon it stays under 0.01, and it turns negative again at 18.84 eV. Its widest positive stretch after that is from 19.58 eV to the spectrum's end, at 24.00 eV."]}, "run_times": {"this_property": ["r²SCAN single point with independent-particle optics (4 atoms, 17×17×17 k-mesh, 31 empty bands, k·p interpolation between the k-points, spin-polarised): 72 s on 16 vCPUs (Intel Xeon)."]}}